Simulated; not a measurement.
{"formula": "Rb6NiSi2O8", "space_group": "P-1", "property": "spin–orbit splittings at the band edges", "method": {"name": "r²SCAN with spin–orbit coupling", "program": "dft", "known_error": "In our tests on 11 semiconductors with no atom heavier than tellurium, r²SCAN's split-off energies were typically 5% under the measured ones (in Carrier and Wei, arXiv:cond-mat/0403409), while its gaps are usually too narrow, and its spin splittings have had only one test against measurement (Sakano et al., arXiv:1205.3005)."}, "notes": ["The bands, and so the gap, were made self-consistent with spin–orbit coupling, with no atom moved.", "The crystal has an inversion, which with time reversal keeps every level twofold, so no band's spins are split.", "Coordinates of k are in the reciprocal axes of the conventional cell.", "The remaining notes are on the crystal's structure and ground state.", "In a compound of low-spin Fe, Co or Ni without moments, the gap in r²SCAN+U can be too wide as well as too narrow."], "structure": {"cell": {"a": 6.456, "b": 6.888, "c": 7.704, "alpha": 85.24, "beta": 87.42, "gamma": 69.64}, "sites": [["Rb", "2i", 0.2008, 0.1983, 0.5222], ["Rb", "2i", 0.2739, 0.302, 0.0441], ["Rb", "2i", 0.3434, 0.667, 0.3349], ["Ni", "1a", 0, 0, 0], ["Si", "2i", 0.216, 0.7511, 0.7732], ["O", "2i", 0.0114, 0.0371, 0.2407], ["O", "2i", 0.1709, 0.5505, 0.71], ["O", "2i", 0.237, 0.7428, 0.9891], ["O", "2i", 0.4273, 0.7853, 0.6715]], "relaxed_in": "r²SCAN+U (U = 2.4 eV on Ni)", "starting_structure": "a guess, made by putting other elements into another crystal's structure, and relaxing or resizing it with learned potentials"}, "values": {"r²SCAN_gap_without_the_coupling_eV": 1.92, "r²SCAN_gap_with_the_coupling_eV": 1.89, "valence_top_at": "zone-boundary point k = (0.5, 0.5, 0)", "conduction_bottom_at": "Γ", "valence_spin_splitting_meV": 0, "valence_spin_splitting_coefficient_α_eV_Å": 0, "conduction_spin_splitting_meV": 0, "conduction_spin_splitting_coefficient_α_eV_Å": 0}, "ground_state": {"method": "r²SCAN+U", "program": "dft", "energy_above_hull_meV_per_atom": 23, "magnetic_order": "none"}, "notes_on_the_results": {"notes": ["Without the coupling, neither edge is a threefold level that lies clear of the other bands, so no split-off energy is given."]}, "run_times": {"this_property": ["r²SCAN single point (17 atoms, 36 k-points): 19 s on 4 vCPUs (Intel Xeon).", "r²SCAN single point (17 atoms, 140 k-points): 14 s on 16 vCPUs (Intel Xeon).", "r²SCAN single point with band energies, 2 runs (17 atoms, 36 k-points): 10 s (bands at 53 k-points) and 12 s (bands at 125 k-points) on 16 vCPUs (Intel Xeon).", "r²SCAN+SOC single point with band energies (17 atoms, 36 k-points, with a search for the band edges over many further k-points): 28 s on 16 vCPUs (Intel Xeon).", "Together these used 18 vCPU-minutes."]}}